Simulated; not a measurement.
{"formula": "Sc6Mg5Tl", "space_group": "Cmmm", "property": "Bader charges", "method": {"name": "r²SCAN, with Bader's analysis of the density", "program": "our DFT code", "known_error": "In our tests on over 100 crystals, our DFT code's and VASP's mean charges of an element differed by 0.01 e in the median, and by about 0.3 e at most, in perchlorates, where our DFT code's match a calculation with all the electrons."}, "notes": ["Sites are numbered by element in the order of the structure's list, and are given only where an element's atoms differ by 0.05 e or more.", "A Bader charge is not an oxidation state: in a salt it's usually smaller, and in an alloy it also counts how the atoms share the space.", "Our own script averages the atoms' charges, and gives any maximum of the density on a bond between two like atoms of a non-metal or metalloid to those atoms.", "Electrons between the atoms, as in an electride, count as an atom's unless the density has a maximum there.", "The values leave out spin–orbit coupling."], "caution": "The crystal's structure or ground state is in some doubt; see the notes after the results.", "values": {"mean_charges_e": {"Sc": 1.02, "Mg": -0.71, "Tl": -2.57}, "charges_of_unlike_sites_e": {"Sc1": 1.06, "Sc2": 1.0, "Mg1": -0.96, "Mg2": -0.57, "Mg3": -0.73}, "mean_basin_volumes_Å3": {"Sc": 17.1, "Mg": 26.0, "Tl": 43.6}}, "structure": {"cell": {"a": 5.093, "b": 15.321, "c": 7.078}, "sites": [["Sc", "4k", 0, 0, 0.2499], ["Sc", "8n", 0, 0.3331, 0.2485], ["Mg", "2b", 0.5, 0, 0], ["Mg", "4i", 0, 0.1663, 0], ["Mg", "4j", 0, 0.1714, 0.5], ["Tl", "2c", 0.5, 0, 0.5]], "relaxed_in": "r²SCAN", "starting_structure": "a calculated one from the Alexandria database"}, "ground_state": {"method": "r²SCAN", "program": "our DFT code", "energy_above_hull_meV_per_atom": 4, "magnetic_order": "antiferromagnetic", "kind_of_order_is_decided_in_this_method": false}, "notes_on_the_results": {"notes": ["The remaining notes are on the crystal's structure and ground state.", "The magnetic order is undecided, since the lowest states are too close to rank with confidence. DFT often gives a metal weak moments that the real one lacks, so this one's may not be real."]}, "run_times": {"this_property": ["Our DFT code, r²SCAN single point with Bader charges (24 atoms, 160 k-points, spin-polarised): 3.4 min on 16 vCPUs (Intel Xeon)."]}}